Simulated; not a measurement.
{"material": "amorphous In₅₅Zn₂₄Zr₂₁ oxide", "nominal_atomic_percent": {"In": 22.13, "O": 59.76, "Zn": 9.66, "Zr": 8.45}, "how_its_cells_were_made": "The learned potential PET-MAD-S 1.6 cooled 6 melts of about 99 atoms (starting temperature 3500 to 4100 K) at 78 to 90 K/ps, with its pressure corrected to DFT's, to 45% of their starting temperature, and then to 300 K in a few ps. VASP, in r²SCAN+rVV10 without spin, then relaxed each glass's atoms and volume at 0 K. Springs kept the hot anions from pairing. So fast a quench leaves more disorder than a real glass has, and the composition may really crystallise or unmix.", "cell": "Number 5 of 6. One cell's values scatter about the glass's.", "atoms_in_the_cell": {"In": 22, "O": 59, "Zn": 10, "Zr": 8}, "structure": {"method": "A learned potential's quench, last relaxed in r²SCAN+rVV10 by our DFT code.", "cubic_cell_side_angstrom": 10.902, "positions_angstrom": {"In": [[3.04, 8.92, 9.56], [10.76, 8.79, 10.69], [1.98, 6.66, 7.64], [5.22, 0.35, 0.61], [4.51, 2.51, 5.08], [1.59, 1.92, 2.83], [4.75, 5.26, 7.07], [10.48, 6.08, 5.48], [7.13, 5.62, 2.32], [4.05, 8.52, 6.02], [1.8, 0.55, 6.12], [9.88, 10.46, 3.0], [4.2, 4.04, 1.77], [6.63, 3.72, 10.37], [4.55, 0.52, 7.91], [7.69, 10.18, 9.17], [7.22, 7.73, 4.58], [4.34, 8.01, 2.22], [7.03, 2.19, 2.67], [6.83, 10.81, 4.75], [9.24, 1.57, 0.25], [5.3, 6.7, 9.86]], "O": [[3.74, 10.09, 1.56], [0.35, 10.45, 7.24], [0.32, 5.19, 0.68], [3.37, 8.93, 3.95], [5.56, 0.94, 6.02], [3.07, 4.92, 8.29], [9.5, 8.97, 1.47], [8.47, 3.0, 9.88], [3.25, 1.92, 7.11], [0.41, 4.36, 8.95], [10.85, 2.69, 0.95], [3.16, 10.05, 7.06], [9.65, 10.86, 9.88], [5.9, 9.05, 5.41], [8.89, 7.38, 5.8], [5.41, 3.34, 3.35], [9.11, 6.21, 2.43], [8.68, 2.88, 6.91], [1.38, 10.08, 10.12], [2.89, 1.1, 4.37], [2.96, 4.71, 0.26], [3.37, 4.06, 5.72], [8.58, 0.88, 2.02], [5.91, 4.96, 8.92], [10.78, 2.85, 3.52], [8.4, 9.54, 4.32], [5.72, 2.38, 0.76], [9.52, 7.44, 9.59], [0.47, 7.74, 6.61], [8.93, 5.45, 7.58], [0.59, 5.77, 3.61], [5.81, 0.38, 2.95], [6.47, 7.83, 2.44], [1.45, 2.1, 9.14], [6.03, 3.64, 6.38], [0.04, 8.74, 4.04], [1.18, 5.11, 6.27], [1.21, 7.97, 1.44], [0.97, 10.88, 2.26], [3.93, 7.64, 0.18], [0.6, 2.34, 6.34], [6.97, 10.27, 0.2], [4.11, 10.72, 9.8], [6.8, 8.06, 9.26], [6.83, 5.71, 4.34], [7.88, 1.75, 4.61], [3.44, 6.59, 5.83], [2.64, 2.02, 0.94], [6.52, 0.92, 8.59], [2.57, 3.73, 3.13], [8.57, 9.34, 7.44], [10.44, 0.34, 4.91], [3.69, 6.12, 2.84], [1.44, 7.3, 9.62], [6.58, 6.47, 6.81], [8.23, 3.79, 1.88], [5.86, 5.28, 0.74], [3.98, 7.61, 8.21], [9.27, 4.43, 4.81]], "Zn": [[10.72, 5.99, 9.82], [0.43, 0.46, 8.91], [6.99, 1.99, 7.07], [7.61, 9.0, 1.41], [1.67, 9.14, 3.0], [4.01, 10.74, 3.42], [2.22, 0.16, 0.62], [2.16, 6.47, 0.57], [9.53, 3.75, 8.44], [10.53, 7.46, 2.55]], "Zr": [[1.91, 3.47, 7.45], [10.19, 4.44, 2.32], [8.17, 7.34, 7.95], [9.79, 2.32, 5.21], [7.65, 4.8, 6.03], [1.44, 3.43, 10.7], [10.16, 9.29, 5.97], [2.51, 5.34, 4.32]]}}, "density": {"method": "The volume that VASP's r²SCAN+rVV10 gave after the learned potential's quench.", "known_error": "It was 4% from the measured density (root mean square) in 45 oxide glasses and dense films.", "g_per_cm3": 6.22}, "thermal_conductivity": {"method": "Calculated by the harmonic theory of Allen and Feldman, in r²SCAN+rVV10 without spin, by our plane-wave PAW DFT code. That relaxed the cell's atoms again at its volume, to 0.003 eV/Å, and found its force constants by perturbation theory, at 500 eV and Γ. They were interpolated to 4×4×4 wavevectors, with the long-ranged forces of the Born charges. A mode's diffusivity sums its couplings to the others by the heat flux, and we gave that sum's delta function a Gaussian's standard deviation of 0.98 meV, which is four spacings of the lower half of the modes. The modes have Bose–Einstein statistics, and the structure is frozen at every temperature. Anharmonicity, the long free paths of sound waves, any electrons' heat and a film's interfaces are left out.", "known_error": "It usually reads low, and it failed its check on films. For about 55 bulk oxide glasses at room temperature, it gave a median 0.8 of the measured value, and 0.65 to 1.1 for eight in ten. About a quarter of those were measured as diffusivities, which we multiplied by our own heat capacities. For 19 oxide and nitride films the median was 0.8 too, but that range was 0.5 to 1.6, and it predicted the changes between one laboratory's films no better than assuming none. In–Zn and In–Ga–Zn oxides read 0.45 to 0.75, and no oxide of Hf or Zr could be checked. Other temperatures are nearly unchecked, and the cold values can be much lower still, as Si₃N₄'s was at 100 K.", "at_300_k_w_per_m_k": 0.829, "along_x_y_and_z_at_300_k_w_per_m_k": [0.818, 0.867, 0.801], "by_temperature_w_per_m_k": {"100 K": 0.466, "150 K": 0.613, "200 K": 0.713, "250 K": 0.782, "300 K": 0.829, "400 K": 0.885, "500 K": 0.915, "600 K": 0.933}}, "dielectric_response": {"method": "Perturbation theory in r²SCAN+rVV10 by our DFT code, on a shifted 2×2×2 mesh, with the ions' part from the harmonic modes at Γ. One soft mode can dominate that part in a cell.", "known_error": "These weren't themselves checked against measurements. In 356 oxide cells both constants were a median 2% above those of a method in VASP, whose static constant erred by about 25% against measured oxides. That one was 1.6 to 1.8 times too high for five of nine films with much La or Zr, and only 0.4 to 0.6 of the four highest measured constants, those of Nb₂O₅, SrTa₂O₆, LaLuO₃ and a bismuth borate.", "electronic_dielectric_constant": 4.4, "static_dielectric_constant": 17.9, "mean_born_charges_e": {"In": 3.28, "O": -2.25, "Zn": 2.14, "Zr": 4.93}}, "run_times": ["r²SCAN+rVV10 relaxation, perturbation theory with a field and Allen–Feldman sums in our DFT code (99 atoms): 606 s on 16 vCPUs (AMD EPYC)."]}